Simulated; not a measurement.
{"formula": "AgHg2AlS4", "space_group": "I-42m", "property": "point defect", "of": {"defect": "Al on Hg's site"}, "method": {"name": "r²SCAN supercell at one k-point, searched from several starting structures in PBEsol, corrected for its size, and set against HSE06's band edges", "program": "VASP 6.6.1, with our DFT code for the band edges and the permittivity, and pydefect 0.10.1 for the correction", "known_error": "This sort of defect wasn't checked systematically, but donors' levels deeper than 0.1 eV were 0.4 eV from measured ones on average, and anion vacancies' 0.6 eV; formation energies were 0.5 eV off for Schottky and Frenkel pairs, nearly all in halides, and a like calculation of neutral oxygen vacancies was 0.8 eV off."}, "notes": ["Charges from +1 to −1 were calculated, in a supercell of 48 atoms whose images lie 10.8 Å apart. There, at one mean-value k-point, away from Γ, VASP relaxed nine defect structures with PBEsol, and then, with r²SCAN, the best at each charge that the defect held. A relaxation stops, often at its first step in the second functional, once it is predicted to gain under 4 meV more in the first or 8 meV in the second, and that gain is counted. One that runs out of steps may have up to 50 meV left. The size correction (after Kumagai and Oba) uses a static permittivity of 12.3 to 17.8 by axis.", "Only the nearest neighbours are listed, so longer bonds may be left out.", "The remaining notes are on the crystal's structure and ground state.", "r²SCAN puts Cu's and Ag's filled d levels too high, so such a compound's gap is typically 0.6 to 1.1 eV too narrow, and can close."], "caution": "Some of these results are doubtful; see the notes after them.", "structure": {"cell": {"a": 5.837, "c": 11.056}, "sites": [["Ag", "2a", 0, 0, 0], ["Hg", "4d", 0, 0.5, 0.25], ["Al", "2b", 0, 0, 0.5], ["S", "8i", 0.2283, 0.2283, 0.3865]], "relaxed_in": "r²SCAN", "starting_structure": "a calculated one, made by putting other elements into a structure from the Materials Project or the Crystallography Open Database and relaxing it with the learned potential PET-OMat"}, "values": {"host_band_gap_eV": 1.57, "stable_charges": [1, 0], "transition_levels": [{"charges": "+1/0", "above_valence_band_eV": 1.56, "below_conduction_band_eV": 0.01, "kind": "shallow donor"}], "formation_energy_with_fermi_level_at_valence_band_top_eV": {"+1": -1.07, "0": 0.49}, "formation_energy_with_fermi_level_in_mid_gap_eV": -0.29, "growth_for_these_energies": {"favours_the_defect": "most", "chemical_potentials_from_elements_at_0_K_eV": {"Al": -2.5, "Hg": 0.0}, "in_equilibrium_with": ["the phases into which the crystal would decompose, in its place", "elemental Hg", "solid HgS from the Materials Project", "solid HgAl₂S₄ from the Materials Project"]}, "opposite_growth": {"chemical_potentials_from_elements_at_0_K_eV": {"Al": -3.41, "Hg": -0.45}, "in_equilibrium_with": ["the phases into which the crystal would decompose, in its place", "solid HgS from the Materials Project", "solid AgAlS₂ from the Materials Project", "solid AgS₂ (structure by analogy)", "solid Ag₂HgS₂ from Alexandria"], "adds_to_formation_energy_eV": 0.46}}, "ground_state": {"method": "r²SCAN", "program": "our DFT code", "energy_above_hull_meV_per_atom": 22, "magnetic_order": "none"}, "notes_on_the_results": {"notes": ["Aligned by the mean electrostatic potential, HSE06's valence-band top lies 0.49 eV below r²SCAN's, and its conduction-band bottom 0.21 eV above r²SCAN's, whose gap is 0.86 eV with the supercell's settings. These values leave out spin–orbit coupling, which narrows the ground state's gap by 0.03 eV. Unless it is said below, a deep level stays put while those edges move, so its depth changes by that edge's shift.", "The level (+1/0) is shallow: no deeper state of its electron was found by a search that began in PBEsol, and a hydrogen-like model with a calculated band mass of 0.16 free-electron masses binds it by under 0.01 eV.", "At a charge of +1, it has 4 S at 2.29 Å, where Hg had 4 S at 2.56 Å.", "These energies put the crystal 22 meV per atom above its competing phases of other formulas, which is within the functional's error, so it is taken as level with them, which narrows the chemical potentials' range or fixes them.", "At a charge of −1 the extra electrons spread widely from each of the search's usual starting structures that settled in PBEsol, whose conduction band lies too low. So three distorted starting structures were relaxed again at a k-point where that band lies 0.63 eV higher. The lowest structure that kept those electrons localised was relaxed in r²SCAN at the usual k-point, and kept them there too.", "With the Fermi level at the valence-band top, the formation energy is 3.37 eV at a charge of −1. By these runs that charge is never stable, and in a larger cell the defect may not keep it.", "With the Fermi level less than 1.07 eV above the valence-band top its energy is below zero, so it would form until it had pushed the Fermi level back."]}, "run_times": {"this_property": ["Our DFT code, HSE06 single point with band energies (8 atoms, 75 k-points, bands at 2 k-points): 39 s on 16 vCPUs (AMD EPYC).", "Our DFT code, r²SCAN single point with band energies (8 atoms, 5×5×5 k-mesh, bands at 4 k-points): 10 s on 4 vCPUs (AMD EPYC).", "Our DFT code, r²SCAN DFPT Γ-point phonons, permittivity and Born charges with their ground state (8 atoms, 147 k-points, 8×8×8 k-mesh for the density and further k-points of its own for the field's response): 38 s on 16 vCPUs (AMD EPYC).", "Our DFT code, r²SCAN DFPT Γ-point phonons with their ground state (8 atoms, 432 k-points): 45 s on 16 vCPUs (AMD EPYC).", "pydefect, finite-size charge corrections, 9 runs: 2 to 4 s each on 4 vCPUs (Intel Xeon), summing to 22 s.", "Its runs, timed or not, include those on the perfect crystal, and any on an element, but not those behind its hull of competing phases."]}}